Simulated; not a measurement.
{"formula": "BaGaGe", "space_group": "P-6m2", "property": "relaxed structure and formation energy", "method": {"name": "r²SCAN", "program": "dft", "known_error": "On alloys and other crystals with few anions or none in our tests, it missed measured formation enthalpies by 0.05 eV per atom and volumes by 1.5% on average. Its competing phases and elements may have used any of our builds. Put on one zero, their energies agreed within 0.13 meV per atom in nine of ten, but about one magnetic run in fifty ended in another state."}, "notes": ["A learned potential took the relaxation's first steps, and DFT finished it. No distortion of lower symmetry was looked for, except any that an order of spins or orbitals brings, so the crystal may be unstable against one.", "The hull is built from a list of measured and predicted phases of these elements, in the same method. Most of those were relaxed by a learned potential and then loosely by DFT, which in a few left the potential's cell as it was.", "The states at the Fermi level are averaged over about 0.1 eV.", "The formation energy is relative to bcc Ba, α-Ga and diamond Ge.", "The relaxed crystal is itself among the listed phases, one from the Materials Project."], "structure": {"cell": {"a": 4.322, "c": 5.136}, "sites": [["Ba", "1a", 0, 0, 0], ["Ga", "1d", "1/3", "2/3", 0.5], ["Ge", "1f", "2/3", "1/3", 0.5]], "relaxed_in": "r²SCAN", "before_relaxation": {"source": "a calculated one from the Materials Project", "space_group": "P-6m2", "cell": {"a": 4.338, "c": 5.145}, "sites": [["Ba", "1a", 0, 0, 0], ["Ga", "1d", "1/3", "2/3", 0.5], ["Ge", "1f", "2/3", "1/3", 0.5]]}}, "values": {"formation_energy_eV_per_atom": -0.638, "energy_above_hull_meV_per_atom": 9, "cohesive_energy_eV_per_atom": 3.56, "band_gap_eV": 0.0, "states_at_fermi_level_per_eV_per_atom": 0.42, "unenhanced_sommerfeld_coefficient_mJ_per_K2_per_mol_of_atoms": 0.99, "density_g_per_cm3": 5.59, "volume_Å3_per_atom": 27.7, "magnetic_order": "none", "dimensions_of_bonding": 3, "is_polar": false, "nearest_neighbours_Å": {"Ga–Ge": 2.5, "Ba–Ga": 3.58}, "neighbours": {"Ba": "6 Ga at 3.58 Å, 6 Ge at 3.58 Å and 6 Ba at 4.32 Å", "Ga": "3 Ge at 2.50 Å and 6 Ba at 3.58 Å", "Ge": "3 Ga at 2.50 Å and 6 Ba at 3.58 Å"}, "lowest_mixture_of_other_formulas": [{"formula": "Ba3Ga4Ge2", "space_group": "C2/m", "share_of_atoms": 0.75, "formation_energy_eV_per_atom": -0.644, "structure_is_from": "Alexandria"}, {"formula": "BaGe2", "space_group": "Pnma", "share_of_atoms": 0.25, "formation_energy_eV_per_atom": -0.631, "structure_is_from": "the Materials Project"}], "energy_above_that_mixture_meV_per_atom": 3}, "notes_on_the_results": {"notes": ["The crystal lies 9 meV per atom above another structure of this formula, one from the Materials Project in space group P6_3/mmc. That structure has a formation energy of −0.647 eV per atom and 27.8 Å³ per atom, and is listed with 12 atoms in its primitive cell. On its own mesh of k-points, that structure's gap is zero in r²SCAN. The Materials Project or the COD lists a sample in that space group.", "No lower state came from starting with parallel or opposed spins."]}, "run_times": {"relaxation_and_ground_state": ["The learned potential PET-MAD, first guess at the structure, which DFT may not use (3 atoms): 14 s on 4 vCPUs (AMD EPYC).", "r²SCAN single point, 8 runs: from 6 s (3 atoms, 135 k-points, spin-polarised) to 15 s (6 atoms, 256 k-points, spin-polarised, light settings) on 4 vCPUs (AMD EPYC), summing to 76 s.", "r²SCAN relaxation (3 atoms, 648 k-points, 3 steps): 9 s on 4 vCPUs (AMD EPYC).", "r²SCAN relaxation (3 atoms, 2,925 k-points, 4 steps): 10 s on 16 vCPUs (Intel Xeon).", "r²SCAN single point with band energies (3 atoms, 648 k-points, bands at 209 k-points): 11 s on 4 vCPUs (AMD EPYC).", "Together these used 10 vCPU-minutes."]}}